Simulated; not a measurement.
{"material": "amorphous SiO₂/largely crystalline HfO₂ with an oxide layer of 50% Al and 50% Ca", "family": "dipole layers between amorphous silica and largely crystalline hafnia", "design": {"dopant": "Ca", "codopant": "Al", "share": 50}, "added_cations_1e14_per_cm2": {"Al": 3.63, "Ca": 3.63}, "method": "Learned potentials made this structure. NEP89 quenched the two films, and PET-MAD relaxed them, and then, with every mass set to 25 u, melted the middle of the stack at 5000 K, held it at 3200 K for 4.5 ps, cooled it to 1400 K in 9 ps and then to 100 K, and relaxed it. r²SCAN at 500 eV (PAW, Γ point, dipole correction) then relaxed it for up to 12 steps, towards 0.12 eV/Å. Atoms tagged 0 stayed where the potentials put them, and those tagged 2 moved as one body. The undoped stacks' and crystalline oxides' values were calculated beforehand in the DFT code, with the same PAW files. A threshold shift is the vacuum step of a blank, which is the same stack with a layer of HfO₂, less this stack's.", "check_against_measurements": "This method missed its check: for six elements, differences between mean shifts were 0.32 V off, where 0.25 was allowed and predicting no change gives 0.44. That supports a large change's direction, and not its size. The other quantities are unchecked. Measured with Al alone, in other stacks: +40 mV for each 10¹⁴/cm² (Suarez-Segovia et al., IEEE Electron Device Letters), and +0.12 V for 0.56 nm of its oxide (Zheng et al., IEEE Transactions on Electron Devices, 2022). No measured shift was compared for Ca.", "limits": "There is no silicon channel, gate metal or fixed charge, and the layer was put at the interface by hand. The potentials have no explicit long-range electrostatics. PET-MAD's energies favour large dipoles more than r²SCAN's do, so it probably exaggerates differences between layers. The slab's free faces can set its gap. The melt's height is fixed by an assumed volume for each oxide, which the added thickness mostly repeats.", "note": "This is one small glass. Its step scatters from glass to glass by 0.6 to 1.2 V, depending on the layer, so only the mean of many is a prediction. A state's shares are as the DFT code divides it among the atoms, and another division would give other shares.", "zero_of_the_shifts": "The blank only adds HfO₂ to HfO₂, which should shift nothing, yet its vacuum step lies 0.26 ± 0.05 V from that of the stack with no layer, for an unknown cause. So the zero of these shifts is unsure by about that much, and those from the blank were mostly more negative than the measured ones.", "threshold_shift_of_all_cells_V": {"mean": -0.407, "standard_error": 0.08, "cells": 128, "mean_from_the_stack_with_no_layer": -0.143}, "r2SCAN": {"vacuum_step_hafnia_less_silica_eV": -0.681, "slab_gap_eV": 4.564, "highest_filled_state_shares": {"O": 0.94, "Si": 0.0, "Hf": 0.05, "Al": 0.01, "Ca": 0.0}, "lowest_empty_state_shares": {"O": 0.58, "Si": 0.09, "Hf": 0.07, "Al": 0.01, "Ca": 0.25}, "threshold_shift_V": -1.096, "largest_force_left_eV_per_angstrom": 0.112, "dopants": {"Al": {"effective_coordination_number": 4.41, "oxygen_bond_angstrom": 1.815, "share_of_its_oxygens_on_Si": 0.44, "share_of_its_oxygens_on_Hf": 0.81}, "Ca": {"effective_coordination_number": 4.56, "oxygen_bond_angstrom": 2.372, "share_of_its_oxygens_on_Si": 0.94, "share_of_its_oxygens_on_Hf": 0.33}}, "Si_O_Si_bridges": 37, "oxygens_on_one_Si": 23, "O_O_bonds": 0}, "structure_from_the_learned_potentials": {"cell_angstrom": [10.5, 10.5, 29.0], "elements": "O O Si O Si Si Si O O O O Si O O O O O O O Si O Si O Si O Si Si O O Si O Si O O O O O Si O O Si O Si Si O O Si O O O O Si Si O O O Si O Si O O O O O O O O Si O Si Si O O O O O Hf O O Hf Hf Hf O O Hf O O O O O Hf O O Hf Hf Hf Hf O O O O O Hf O Hf O O O Hf O O O O O O O Hf Hf Hf Hf Hf O Hf Hf O O O O O O Hf O O Hf O O O Hf O O Hf O O O Al O O O O O Al Ca Ca O O O O O Ca Al Ca Al", "tags": "101011100100100101101010100100100100001110111010000001001110011101100010112121111111211222211212121111211221211222221111112121111111211112211111111111111111111111", "positions_angstrom": [[3.921, 1.269, 10.023], [4.858, 1.587, 7.698], [5.894, 6.122, 10.212], [4.294, 5.002, 6.776], [10.222, 3.816, 12.031], [2.119, 2.872, 12.987], [10.041, 7.747, 14.474], [9.667, 4.363, 6.18], [8.791, 8.791, 8.324], [0.718, 5.101, 12.093], [9.619, 6.216, 7.844], [8.195, 3.984, 6.801], [4.504, 5.376, 10.809], [8.882, 0.385, 5.229], [7.023, 5.058, 6.445], [9.325, 3.727, 10.705], [2.601, 3.229, 5.965], [0.856, 2.563, 11.945], [6.712, 2.864, 10.307], [2.325, 1.642, 6.065], [5.893, 8.078, 14.922], [7.65, 1.052, 6.075], [8.36, 7.78, 14.584], [9.894, 7.629, 8.58], [4.715, 10.174, 12.567], [5.708, 5.776, 7.033], [1.197, 8.036, 6.304], [0.186, 9.262, 14.432], [0.794, 8.129, 7.902], [0.125, 5.529, 6.75], [5.802, 7.598, 10.801], [8.999, 10.402, 8.33], [2.305, 1.253, 7.668], [2.826, 6.361, 12.708], [0.942, 1.291, 5.323], [7.701, 0.554, 7.627], [5.988, 5.991, 8.621], [3.509, 1.893, 8.575], [6.47, 10.287, 10.208], [0.664, 9.399, 11.397], [4.093, 5.311, 12.403], [0.524, 9.231, 5.452], [7.508, 0.992, 16.08], [4.227, 0.851, 13.614], [9.332, 3.626, 13.352], [8.339, 3.732, 8.398], [7.297, 8.578, 15.517], [3.242, 3.494, 8.585], [4.696, 9.592, 7.141], [5.389, 7.23, 6.371], [7.774, 2.646, 6.022], [4.857, 0.524, 6.44], [4.173, 8.086, 7.049], [7.293, 5.337, 10.579], [3.883, 7.493, 8.543], [3.593, 0.827, 5.456], [7.883, 3.921, 9.98], [0.426, 6.317, 14.774], [10.02, 8.324, 11.498], [1.544, 5.079, 7.41], [6.196, 0.616, 5.542], [8.476, 8.956, 11.442], [3.288, 3.864, 12.457], [10.194, 7.315, 10.152], [0.556, 6.672, 5.684], [9.092, 0.43, 9.842], [10.031, 7.423, 12.809], [10.387, 0.167, 5.809], [2.803, 8.039, 6.188], [2.924, 4.26, 7.18], [7.948, 10.41, 10.881], [10.269, 0.291, 7.42], [5.124, 2.784, 20.492], [8.554, 0.94, 20.982], [6.162, 4.529, 21.947], [0.128, 1.282, 15.202], [1.887, 6.275, 22.924], [5.079, 6.293, 20.501], [4.478, 6.433, 16.97], [1.48, 6.238, 19.314], [3.431, 4.543, 17.031], [5.736, 1.48, 11.294], [7.49, 9.806, 19.296], [8.553, 8.123, 20.947], [9.572, 1.026, 22.702], [4.757, 3.086, 16.922], [9.962, 6.272, 18.342], [6.16, 1.028, 21.954], [8.358, 2.776, 23.048], [3.216, 8.027, 22.885], [7.05, 6.281, 21.329], [1.344, 3.622, 14.21], [4.669, 9.504, 17.647], [1.887, 9.772, 22.927], [4.137, 8.02, 21.043], [7.05, 2.778, 21.329], [1.629, 2.718, 19.146], [8.356, 6.271, 23.044], [7.395, 8.485, 17.141], [0.495, 7.971, 19.775], [10.039, 9.714, 18.426], [2.946, 7.955, 19.003], [9.574, 4.527, 22.689], [0.646, 1.01, 19.787], [4.246, 6.848, 15.002], [3.212, 1.024, 22.875], [0.135, 2.769, 21.986], [3.133, 4.565, 19.125], [7.05, 9.778, 21.332], [8.592, 4.52, 20.951], [2.629, 6.3, 21.068], [8.355, 9.772, 23.055], [0.134, 6.274, 21.988], [0.134, 9.772, 21.997], [6.159, 8.028, 21.956], [0.847, 4.522, 23.762], [4.147, 4.521, 21.011], [4.149, 1.047, 21.019], [0.115, 10.071, 16.328], [9.145, 4.399, 18.93], [9.722, 3.079, 15.204], [7.829, 2.757, 19.34], [9.572, 8.027, 22.698], [8.962, 7.939, 18.957], [3.214, 4.528, 22.874], [1.843, 10.172, 17.306], [0.551, 4.453, 19.734], [2.629, 9.739, 21.045], [7.618, 0.89, 12.088], [1.715, 5.876, 17.34], [3.991, 1.285, 17.101], [5.089, 9.765, 20.489], [0.847, 1.027, 23.771], [9.167, 1.099, 19.024], [3.274, 1.108, 19.116], [8.809, 0.614, 17.006], [7.706, 6.3, 19.374], [1.886, 2.774, 22.922], [0.846, 8.021, 23.769], [6.279, 0.849, 17.161], [1.5, 9.708, 19.267], [9.649, 4.611, 16.518], [10.146, 2.693, 18.267], [2.634, 2.786, 21.049], [0.108, 6.15, 16.602], [2.304, 2.721, 17.252], [3.033, 5.219, 15.082], [3.031, 8.168, 15.696], [7.851, 2.386, 15.405], [5.158, 2.077, 13.079], [1.624, 5.414, 13.803], [4.522, 9.236, 9.885], [6.45, 8.438, 12.709], [7.42, 10.175, 15.081], [5.242, 5.838, 13.362], [4.121, 0.669, 15.2], [2.655, 1.359, 13.222], [10.124, 7.925, 16.342], [1.934, 6.234, 10.5], [6.341, 9.728, 17.96], [0.507, 0.41, 12.972], [3.65, 8.104, 17.36]]}, "structure_after_r2SCAN": {"cell_angstrom": [10.5, 10.5, 29.0], "elements": "O O Si O Si Si Si O O O O Si O O O O O O O Si O Si O Si O Si Si O O Si O Si O O O O O Si O O Si O Si Si O O Si O O O O Si Si O O O Si O Si O O O O O O O O Si O Si Si O O O O O Hf O O Hf Hf Hf O O Hf O O O O O Hf O O Hf Hf Hf Hf O O O O O Hf O Hf O O O Hf O O O O O O O Hf Hf Hf Hf Hf O Hf Hf O O O O O O Hf O O Hf O O O Hf O O Hf O O O Al O O O O O Al Ca Ca O O O O O Ca Al Ca Al", "tags": "101011100100100101101010100100100100001110111010000001001110011101100010112121111111211222211212121111211221211222221111112121111111211112211111111111111111111111", "positions_angstrom": [[3.972, 1.245, 10.004], [4.858, 1.587, 7.698], [5.945, 6.072, 10.216], [4.294, 5.002, 6.776], [10.309, 3.661, 11.962], [2.162, 2.621, 12.808], [10.131, 7.409, 14.422], [9.667, 4.363, 6.18], [8.791, 8.791, 8.324], [0.873, 4.893, 12.049], [9.619, 6.216, 7.844], [8.195, 3.984, 6.801], [4.567, 5.281, 10.734], [8.882, 0.385, 5.229], [7.023, 5.058, 6.445], [9.372, 3.657, 10.666], [2.601, 3.229, 5.965], [0.864, 2.33, 11.82], [6.75, 2.844, 10.282], [2.325, 1.642, 6.065], [5.995, 7.76, 14.715], [7.65, 1.052, 6.075], [8.472, 7.412, 14.569], [9.894, 7.629, 8.58], [4.81, 10.068, 12.37], [5.708, 5.776, 7.033], [1.197, 8.036, 6.304], [0.287, 8.92, 14.31], [0.794, 8.129, 7.902], [0.125, 5.529, 6.75], [5.859, 7.535, 10.853], [8.999, 10.402, 8.33], [2.305, 1.253, 7.668], [3.008, 6.118, 12.764], [0.942, 1.291, 5.323], [7.701, 0.554, 7.627], [5.988, 5.991, 8.621], [3.509, 1.893, 8.575], [6.655, 10.204, 10.241], [1.018, 8.844, 11.418], [4.189, 5.0, 12.297], [0.524, 9.231, 5.452], [7.64, 0.636, 15.941], [4.288, 0.666, 13.478], [9.43, 3.46, 13.292], [8.339, 3.732, 8.398], [7.368, 8.227, 15.411], [3.242, 3.494, 8.585], [4.696, 9.592, 7.141], [5.389, 7.23, 6.371], [7.774, 2.646, 6.022], [4.857, 0.524, 6.44], [4.173, 8.086, 7.049], [7.358, 5.313, 10.56], [3.883, 7.493, 8.543], [3.593, 0.827, 5.456], [7.931, 3.899, 9.975], [0.55, 6.006, 14.685], [10.108, 8.101, 11.522], [1.544, 5.079, 7.41], [6.196, 0.616, 5.542], [8.766, 9.078, 11.59], [3.314, 3.606, 12.241], [10.078, 7.215, 10.129], [0.556, 6.672, 5.684], [9.218, 0.432, 9.835], [10.019, 7.101, 12.744], [10.387, 0.167, 5.809], [2.803, 8.039, 6.188], [2.924, 4.26, 7.18], [8.114, 10.445, 10.922], [10.269, 0.291, 7.42], [5.343, 2.448, 20.316], [8.762, 0.612, 20.816], [6.38, 4.2, 21.773], [0.236, 0.96, 15.012], [2.105, 5.946, 22.749], [5.296, 5.96, 20.331], [4.687, 6.07, 16.794], [1.683, 5.908, 19.18], [3.64, 4.171, 16.9], [5.816, 1.438, 11.252], [7.715, 9.513, 19.124], [8.78, 7.819, 20.771], [9.79, 0.698, 22.527], [4.928, 2.701, 16.744], [10.167, 5.929, 18.246], [6.378, 0.7, 21.78], [8.576, 2.448, 22.874], [3.434, 7.698, 22.711], [7.268, 5.952, 21.154], [1.44, 3.304, 14.097], [4.803, 9.169, 17.449], [2.105, 9.444, 22.753], [4.361, 7.684, 20.876], [7.268, 2.449, 21.155], [1.824, 2.373, 19.008], [8.574, 5.942, 22.87], [7.46, 8.152, 17.024], [0.714, 7.662, 19.604], [10.264, 9.406, 18.259], [3.16, 7.604, 18.826], [9.792, 4.198, 22.514], [0.844, 0.669, 19.653], [4.402, 6.453, 14.818], [3.43, 0.696, 22.7], [0.353, 2.44, 21.811], [3.344, 4.218, 18.974], [7.268, 9.45, 21.158], [8.795, 4.208, 20.772], [2.86, 5.974, 20.903], [8.574, 9.444, 22.88], [0.352, 5.945, 21.814], [0.352, 9.444, 21.822], [6.378, 7.7, 21.781], [1.065, 4.193, 23.587], [4.371, 4.188, 20.849], [4.37, 0.715, 20.857], [0.277, 9.768, 16.188], [9.37, 4.031, 18.74], [9.848, 2.772, 15.079], [8.038, 2.418, 19.174], [9.79, 7.698, 22.523], [9.164, 7.614, 18.78], [3.432, 4.2, 22.699], [2.03, 9.92, 17.122], [0.758, 4.092, 19.577], [2.868, 9.407, 20.873], [7.701, 0.922, 12.1], [1.901, 5.539, 17.212], [4.114, 0.91, 16.948], [5.331, 9.429, 20.246], [1.065, 0.698, 23.596], [9.363, 0.744, 18.87], [3.463, 0.754, 18.965], [8.955, 0.245, 16.837], [7.877, 6.037, 19.204], [2.104, 2.445, 22.747], [1.064, 7.692, 23.594], [6.424, 0.501, 17.029], [1.732, 9.396, 19.096], [9.81, 4.281, 16.436], [10.35, 2.322, 18.082], [2.863, 2.443, 20.885], [0.287, 5.82, 16.51], [2.472, 2.385, 17.107], [3.166, 4.82, 14.984], [3.187, 7.775, 15.539], [7.994, 2.035, 15.276], [5.197, 1.941, 13.045], [1.769, 5.095, 13.766], [4.662, 9.197, 9.853], [6.574, 8.588, 12.659], [7.501, 9.825, 14.92], [5.373, 5.318, 13.285], [4.196, 0.328, 15.024], [2.722, 1.115, 13.045], [10.273, 7.6, 16.272], [1.982, 6.513, 10.721], [6.454, 9.406, 17.886], [0.671, 0.073, 12.865], [3.851, 7.715, 17.181]]}, "run_times": ["melt and quench of 2 cells with the learned potential PET-MAD, 64 runs (162 atoms): 1,917 to 4,628 s each on 4 vCPUs (AMD EPYC, Intel Xeon).", "r²SCAN relaxation, 128 runs (162 atoms): 103 to 1,247 s each on 16 vCPUs (AMD EPYC, Intel Xeon).", "HSE06 single point, 4 runs (162 atoms): 404 to 486 s each on 16 vCPUs (AMD EPYC)."]}